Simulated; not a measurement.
{"formula": "Ca3Ni2Al7", "space_group": "R-3m", "property": "optical response and colour of a metal", "method": {"name": "r²SCAN", "program": "dft", "known_error": "In our tests on 21 metals, its reflectance near 633 nm missed the measured one by 4 percentage points in the median, but by 19 to 28 in copper, TiN and AuAl₂, and in an earlier test by 38 in VN."}, "notes": ["The spectrum is that of independent particles, without local fields or spin–orbit coupling. The free electrons' damping isn't calculated, but taken as 0.1 eV. The transitions between bands are smeared by 0.1 eV, and their lifetimes, which would smooth peaks and dips, are left out.", "A reflectance is a flat surface's at normal incidence, and the colour is that of its mirror reflection in daylight. They and ε are means over polarisations. The film is free-standing and has that mean ε, and the sunlight is AM1.5G. The sphere is far smaller than the wavelength, and a value for a range is a mean over photon energy. The dip is the lowest clear local minimum from 390 to 750 nm, and its place is only rough.", "The lowest plasmon is taken as the first energy at which ε₁ rises through zero with an ε₂ under 2, or under 5 if that zero is sharp. The strongest peak of energy loss can lie far higher. Over 8 eV ε₁ often grazes zero, so the plasmon can be many eV wide, and another zero could have counted. Its energy hasn't been tested against measurement."], "values": {"unscreened_plasma_energy_of_free_electrons_eV": 4.25, "least_unscreened_plasma_energy_over_polarisations_eV": 3.75, "polarisation_of_plasmon_and_onset": "across c", "lowest_plasmon_eV": 13.98, "interband_onset_eV": null, "reflectance_percent": {"450 nm": 53, "550 nm": 51, "633 nm": 51, "650 nm": 51}, "permittivity_at_633_nm": {"ε1": -2.2, "ε2": 14}, "dip_in_reflectance": {"wavelength_nm": 520, "reflectance_percent": 50}, "interband_ε2": {"0.5 eV": 81, "0.75 eV": 45, "1 eV": 34, "1.25 eV": 26, "1.5 eV": 19, "2 eV": 14, "3 eV": 15, "5 eV": 6.2}, "plasmonic_quality_−ε1/ε2_at_633_nm": 0.15, "colour_CIELAB": {"L*": 77, "a*": 2, "b*": -2, "C*": 2}, "sunlight_absorbed_by_an_opaque_piece_percent": 37, "daylight_through_a_10_nm_film_percent": 29, "width_of_hyperbolic_range_eV": 0.0, "absorption_of_a_small_sphere_in_water_um2_per_um3": {"400 to 700 nm": 17, "700 to 1350 nm": 6.2}, "mean_interband_ε2_from_800_to_2500_nm": 37}, "structure": {"cell": {"a": 5.53, "c": 25.339}, "sites": [["Ca", "3a", 0, 0, 0], ["Ca", "6c", 0, 0, 0.1452], ["Ni", "6c", 0, 0, 0.3349], ["Al", "3b", 0, 0, 0.5], ["Al", "18h", 0.1654, 0.8346, 0.2598]], "relaxed_in": "r²SCAN", "starting_structure": "a calculated one from the Alexandria database"}, "ground_state": {"method": "r²SCAN", "program": "dft", "energy_above_hull_meV_per_atom": 38, "magnetic_order": "none"}, "notes_on_the_results": {"notes": ["The free electrons' plasma energy is 4.25 eV (4.5 across c and 3.8 along c). The plasmon is given for light polarised across c, where the crystal conducts best. That polarisation's ε₁ first rises through zero at 1.94 eV, but with an ε₂ of 13 that is too damped to count as a plasmon. The lowest zero that is sharp, or has little loss, is the plasmon at 13.98 eV.", "For light polarised across c, the ε₂ of the transitions between bands is already over 1 at 0.3 eV, the lowest energy that is looked at, so no onset is given. A clear window, in which it stays under 1 just above the plasmon, is looked for only where the plasmon lies under 5 eV.", "At 633 nm, by axis, ε is 0.14 + 13i across c and −6.9 + 17i along c. Depending on the polarisation, it reflects 46% across c and 61% along c, a contrast of 14 points by the unrounded values.", "The absorption of a small sphere of it in water has no strong, clear peak between 0.5 and 5 eV, but rises to 87 μm² per μm³ by 5 eV. The sphere's plasmon needs ε₁ near −3.5 and a small ε₂.", "From 1.94 eV to 2.61 eV, ε₁ is negative for one polarisation and positive for another. But to count as hyperbolic it has to be larger in size than ε₂ in both, and no such range is 0.05 eV wide. Within that stretch it comes nearest at 2.12 eV, where ε is 0.88 + 14i across c and −6.4 + 16i along c."]}, "run_times": {"this_property": ["r²SCAN single point with independent-particle optics (12 atoms, 256 k-points, 137 bands, k·p interpolation between the k-points): 88 s on 4 vCPUs (AMD EPYC)."]}}